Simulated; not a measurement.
{"subject": "The resistance of narrow polycrystalline lines, built up from calculated scattering by phonons, walls and grain boundaries", "material": "RhAl", "structure_type": "CsCl type", "space_group": "Pm-3m (221)", "assumed_line": "The line is assumed, and isn't taken from a real process. It fills a rectangular trench twice as deep as it's wide, at 295 K. Any liner covers both sides and the floor, and carries no current. The conductor is pure and fully ordered. Its grains are randomly oriented, each fills the whole section, and they meet on flat boundaries at right angles to the line. Unless stated, a grain is as long as the conductor is wide, and all four walls scatter every electron diffusely. What liner a conductor really needs isn't calculated.", "method": {"phonons": "Plane-wave PAW DFT, in r²SCAN, PBEsol and LAK (the meta-GGA of Lebeda, Aschebrock and Kümmel), of which the first is the main method. Each functional that has a value relaxed the perfect crystal at 0 K, without spin–orbit coupling, and the linearised Boltzmann equation was solved with its harmonic phonons and their couplings. That leaves out thermal expansion, anharmonicity, point defects, and scattering by other electrons or by spins. The program warns that its PAW datasets aren't fitted to LAK, but in five crystals ones made in the run, with relaxed cores, changed that bulk resistivity by under 0.3%.", "walls": "The section was then solved on the bulk's Fermi surface in the relaxation-time approximation, with each state's transport time from the nearest patch of that solution. Resistivities are averaged over 192 orientations, as for long grains in series. Surface states, confinement and changes of width along the line are left out, so a conductor under 5 nm wide gets no value.", "boundaries": "A boundary's specific resistance is from its Landauer transmission at 300 K in the same functional, less the perfect crystals' ballistic resistance, on a structure that r²SCAN relaxed at its own lattice from learned potentials' proposals. The mean is over clean, asymmetric, high-angle boundaries, drawn at random from those that fit a small cell. So it has no twin, low-angle boundary or impurity, unlike a real line's. The search may have missed a boundary's lowest form. All methods share a conductor's boundaries, so their agreement leaves out that sample's error.", "sum": "That mean, divided by the grains' length, is added to the single crystals' resistivity, by Matthiessen's rule. The resistance is that sum divided by the conductor's area inside any liner. Nothing is fitted to a measurement. In a test of that rule, free electrons with four metals' paths were traced through planes of the same transmission in a 12 nm trench. The lines came out about 3 to 13% over the sum if the planes passed all angles alike, most of all copper's, and 8 to 13% under it if they were smooth thin barriers, which reflect more at grazing angles.", "runs": "The table of runs leaves out the boundaries', the faces' and any other conductor's."}, "lab_checks": {"whole_lines": "No whole line was compared with a measurement. Its parts' methods were, on some conductors, and their errors carry over, not necessarily alike in each conductor.", "bulk": "This method missed its lab check. At room temperature the main method differed from the measured phonon-limited resistivities of 10 compounds by a factor of 1.6 on average (7 too low). Studies of one compound can differ by 70%. It differed from 16 less certain values, most of which include defects' resistance, by a factor of 1.9 on average (15 too low).", "diffuse_walls": "This model passed its lab check on elemental metals' films. With diffuse faces the main method differed from 16 measured rises in resistivity of thin single-crystal films, of 6 elemental metals and nearly all from one laboratory, by 39% on average (12 too low), where our limit for passing is 50%, and gave about half of the one magnet's. It differed from 12 less certain values by a factor of 1.5 on average. An earlier study of this model missed a stricter limit on more films. Lines are unchecked. No compound has a firm check.", "elements'_general_boundaries": "This method missed its lab check. As a share of what measured polycrystals show for each boundary crossed, which is itself uncertain by up to twofold, the median resistance of three to five clean general boundaries was about 110% in Al, 30% in Cu and 30% in Ni. Against less certain measurements it was about 110% in Ag, 50% in Au and 90% in Mo. In Zn the search gave too few boundaries to compare. Earlier studies by this method missed too, as real boundaries in bulk metals resisted more than the calculated ones.", "elements'_coincidence_boundaries": "This method missed its lab check. As a share of what measured polycrystals show for each boundary crossed, which is itself uncertain by up to twofold, the median resistance of clean coincidence boundaries was about 90% in Al, 20% in Cu and 20% in Ni. Against less certain measurements it was about 50% in Au and 80% in Mo. Aluminium's coherent twin resisted 9 times as much as in its one measurement, in each of two programs. Earlier studies by this method missed too, as real boundaries in bulk metals resisted more than the calculated ones.", "compounds'_boundaries": "We found no usable measurement of the resistance of a boundary or fault in such a compound. On elemental metals' clean boundaries this method missed its lab check, as in earlier studies, since real polycrystals resisted up to several times as much."}, "our_tests": "In r²SCAN, this crystal's films and square lines of 5 to 20 nm on the Cartesian axes differ by up to 0.8% between the relaxation-time approximation and a fuller solution.", "doubts": ["Some of these results are doubtful; see the notes after them."], "calculated_inputs": {"r²SCAN": {"bulk_resistivity_averaged_over_directions_uOhm_cm": 4.09, "bulk's_current_weighted_mean_free_path_nm": 60.8, "boundaries_calculated": 13, "their_mean_specific_resistance_fOhm_m2": 4.13, "its_standard_error_percent": 6.2, "their_least_and_most_fOhm_m2": [3.12, 6.18]}, "PBEsol": {"bulk_resistivity_averaged_over_directions_uOhm_cm": 4.23, "bulk's_current_weighted_mean_free_path_nm": 57.2, "boundaries_calculated": 13, "their_mean_specific_resistance_fOhm_m2": 3.96, "its_standard_error_percent": 6.0, "their_least_and_most_fOhm_m2": [3.01, 5.82]}, "LAK": {"bulk_resistivity_averaged_over_directions_uOhm_cm": 4.55, "bulk's_current_weighted_mean_free_path_nm": 58.0, "boundaries_calculated": 13, "their_mean_specific_resistance_fOhm_m2": 4.43, "its_standard_error_percent": 6.5, "their_least_and_most_fOhm_m2": [3.3, 6.8]}}, "trench_widths_nm": [6, 8, 10, 12, 15, 20, 30, 50], "resistivity_with_no_liner_in_r²SCAN_by_width_uOhm_cm": {"phonons": 4.09, "walls": [22.3, 17.1, 13.9, 11.7, 9.55, 7.32, 5.0, 3.06], "boundaries": [68.8, 51.6, 41.3, 34.4, 27.5, 20.6, 13.8, 8.26], "whole": [95.2, 72.8, 59.3, 50.2, 41.2, 32.1, 22.9, 15.4]}, "resistance_by_width_Ohm_per_um": {"with no liner": {"r²SCAN": [13200, 5680, 2960, 1740, 915, 401, 127, 30.8], "PBEsol": [12800, 5500, 2870, 1690, 889, 390, 124, 30.3], "LAK": [14200, 6100, 3180, 1870, 983, 431, 137, 33.3]}, "with a 0.5 nm liner": {"r²SCAN": [19400, 7530, 3700, 2090, 1060, 445, 136, 32.0], "PBEsol": [18800, 7290, 3580, 2030, 1020, 433, 133, 31.5], "LAK": [20800, 8080, 3970, 2250, 1130, 479, 147, 34.7]}, "with a 1 nm liner": {"r²SCAN": [null, 10400, 4730, 2550, 1230, 497, 146, 33.3], "PBEsol": [null, 10100, 4570, 2470, 1190, 483, 142, 32.7], "LAK": [null, 11200, 5070, 2740, 1320, 535, 157, 36.1]}, "with a 2 nm liner": {"r²SCAN": [null, null, 8570, 4040, 1730, 632, 169, 36.2], "PBEsol": [null, null, 8280, 3910, 1680, 614, 165, 35.5], "LAK": [null, null, 9190, 4340, 1860, 680, 182, 39.1]}}, "in_a_12_nm_trench_with_a_1_nm_liner": {"resistance_by_the_grains'_length_Ohm_per_um": {"a third of the conductor's width": {"r²SCAN": 6140, "PBEsol": 5910, "LAK": 6590}, "the conductor's width": {"r²SCAN": 2550, "PBEsol": 2470, "LAK": 2740}, "three times the conductor's width": {"r²SCAN": 1350, "PBEsol": 1320, "LAK": 1450}, "endless": {"r²SCAN": 755, "PBEsol": 750, "LAK": 810}}, "range_across_methods_at_the_usual_length_as_percent_of_their_mean": 10.0}, "in_a_12_nm_trench_with_calculated_walls": {"method": "DFT gave the Bloch states' reflections at one face under a thin layer, which a learned potential quenched and DFT relaxed, and from those the share of their drift that a thick film loses there (1 for a diffuse face). One minus that is taken as Fuchs' specularity on all four walls of every grain, whatever their orientations, and a loss over 1 is extrapolated. That is only a rough guide, above all where the conductor is narrower than its mean free path.", "lab_check": "This method missed its lab check. The main method differed from 14 measured rises in resistivity of thin single-crystal films, of 6 elemental metals, by a factor of 1.8 on average (all too low), with a guessed roughness or cover and the other face diffuse. In the one magnet it was over fourfold too low. It differed from 12 measured effects of covering or roughening a face by a factor of 2.0 on average, and on differences between one metal's covers did hardly better than predicting none. Nearly all of those measurements are from one laboratory. No compound has a firm check. Earlier calculations of scattering at faces missed too.", "walls": [{"face": "RhAl(110), under a thin quenched layer of SiO2", "trench_has": "no liner", "note": "That face's cell is narrow for this Fermi surface: uniform scattering within it would lose only 0.80 of the drift, so a wide face's loss is probably higher.", "r²SCAN": {"in_each_sample": [0.29], "whole_line's_resistance_against_that_with_diffuse_walls_percent": -18}, "PBEsol": {"in_each_sample": [0.3], "whole_line's_resistance_against_that_with_diffuse_walls_percent": -18}, "LAK": {"whole_line's_resistance_against_that_with_diffuse_walls_percent": -18}}, {"face": "RhAl(110), under a thin quenched layer of TiN", "trench_has": "a 1 nm liner", "note": "That face's cell is narrow for this Fermi surface: uniform scattering within it would lose only 0.80 of the drift, so a wide face's loss is probably higher. That face's own record has another doubt.", "r²SCAN": {"in_each_sample": [0.47], "whole_line's_resistance_against_that_with_diffuse_walls_percent": -12}, "PBEsol": {"in_each_sample": [0.49, 0.54], "whole_line's_resistance_against_that_with_diffuse_walls_percent": -12}, "LAK": {"in_each_sample": [0.48], "whole_line's_resistance_against_that_with_diffuse_walls_percent": -12}}, {"face": "RhAl(110), under a thin quenched layer of TaN", "trench_has": "a 1 nm liner", "note": "That face's cell is narrow for this Fermi surface: uniform scattering within it would lose only 0.80 of the drift, so a wide face's loss is probably higher. That face's own record has another doubt.", "r²SCAN": {"in_each_sample": [0.49], "whole_line's_resistance_against_that_with_diffuse_walls_percent": -12}, "PBEsol": {"in_each_sample": [0.6], "whole_line's_resistance_against_that_with_diffuse_walls_percent": -11}, "LAK": {"in_each_sample": [0.48], "whole_line's_resistance_against_that_with_diffuse_walls_percent": -12}}]}, "against_copper": {"about": "Copper's line is calculated likewise, in the same trench and functional, from 24 boundaries. Where a ratio stays near 1, a small error moves the widths a long way. Copper's calculated boundaries resist several times less than measured polycrystals imply, and some other metals' came nearer, so a comparison may well favour copper. An equal error in two conductors wouldn't cancel.", "with no liner, against copper with a 2 nm liner, in trenches of 9 to 50 nm": {"resistance_over_copper's_in_r²SCAN_by_width": [null, null, 2.74, 3.29, 3.83, 4.32, 4.64, 4.57], "trench_widths_at_which_it_resists_less_nm": {"r²SCAN": "none", "PBEsol": "none", "LAK": "none"}, "those_in_r²SCAN_if_boundaries_resisted_three_times_as_much": {"in both": "none", "in copper alone": "none"}}, "with a 0.5 nm liner, against copper with a 2 nm liner, in trenches of 9 to 50 nm": {"resistance_over_copper's_in_r²SCAN_by_width": [null, null, 3.42, 3.94, 4.42, 4.8, 4.97, 4.75], "trench_widths_at_which_it_resists_less_nm": {"r²SCAN": "none", "PBEsol": "none", "LAK": "none"}, "those_in_r²SCAN_if_boundaries_resisted_three_times_as_much": {"in both": "none", "in copper alone": "none"}}, "with a 1 nm liner, against copper with a 2 nm liner, in trenches of 9 to 50 nm": {"resistance_over_copper's_in_r²SCAN_by_width": [null, null, 4.37, 4.81, 5.15, 5.36, 5.33, 4.94], "trench_widths_at_which_it_resists_less_nm": {"r²SCAN": "none", "PBEsol": "none", "LAK": "none"}, "those_in_r²SCAN_if_boundaries_resisted_three_times_as_much": {"in both": "none", "in copper alone": "none"}}, "with no liner, against copper with a 1 nm liner, in trenches of 7 to 50 nm": {"resistance_over_copper's_in_r²SCAN_by_width": [null, 4.23, 4.69, 4.97, 5.2, 5.34, 5.27, 4.9], "trench_widths_at_which_it_resists_less_nm": {"r²SCAN": "none", "PBEsol": "none", "LAK": "none"}, "those_in_r²SCAN_if_boundaries_resisted_three_times_as_much": {"in both": "none", "in copper alone": "none"}}, "with a 1 nm liner, against copper with a 1 nm liner, in trenches of 7 to 50 nm": {"resistance_over_copper's_in_r²SCAN_by_width": [null, 7.74, 7.48, 7.26, 6.99, 6.62, 6.06, 5.3], "trench_widths_at_which_it_resists_less_nm": {"r²SCAN": "none", "PBEsol": "none", "LAK": "none"}, "those_in_r²SCAN_if_boundaries_resisted_three_times_as_much": {"in both": "none", "in copper alone": "none"}}}, "conventional_cell_by_method": {"r²SCAN": {"a_A": 2.9785}, "PBEsol": {"a_A": 2.9722}, "LAK": {"a_A": 3.0041}}, "primitive_cell_in_r²SCAN": {"vectors_A": [[2.9785, 0.0, 0.0], [0.0, 2.9785, 0.0], [0.0, 0.0, 2.9785]], "fractional_sites": [["Rh", 0.0, 0.0, 0.0], ["Al", 0.5, 0.5, 0.5]]}, "notes_on_the_results": {"doubts": ["At 4 of its 13 boundaries, in one method or more, a crystal's potential in the slab strays from its bulk's by over 0.15 eV somewhere, so the slab may be too short.", "At 1 of its 13 boundaries the cell's grains are distorted to their middles, so a longer cell may give another value."]}, "run_times": ["r²SCAN relaxation of the crystal, with a search for lower electronic states, in the DFT code (2 atoms): 14 s on 16 vCPUs (AMD EPYC).", "PBEsol relaxation of the crystal, with a search for lower electronic states, in the DFT code (2 atoms): 9 s on 32 vCPUs (AMD EPYC).", "LAK relaxation of the crystal, with a search for lower electronic states, in the DFT code (2 atoms): 24 s on 32 vCPUs (AMD EPYC).", "r²SCAN phonons and phonon-limited resistivity, in the DFT code (2 atoms): 134 s on 32 vCPUs (AMD EPYC).", "PBEsol phonons and phonon-limited resistivity, in the DFT code (2 atoms): 74 s on 32 vCPUs (AMD EPYC).", "LAK phonons and phonon-limited resistivity, in the DFT code (2 atoms): 171 s on 32 vCPUs (AMD EPYC)."]}